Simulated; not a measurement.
{"formula": "CaAgAl4", "space_group": "C2/m", "property": "orbital make-up of the electronic states", "method": {"name": "r²SCAN, with Löwdin's projections of the states", "program": "our DFT code", "known_error": "In our tests on 61 crystals, our DFT code and VASP agreed within 0.05 eV on a centre and 1 point on a share nine times in ten, but another choice of orbitals often changes a share by 10 to 60% of itself, and typically moves a centre by 0.1 eV, or by 0.3 for an early metal's d and 0.7 for a metal's p."}, "notes": ["Our DFT code projects the states on free atoms' orbitals, made orthogonal by Löwdin's method, and our own script averages over energy, so counts and shares are approximate.", "A shell's centre is the mean energy of the middle 80% of its filled states, over all its element's atoms, and its marks are the means around their 10% and 90% points. Its count includes its share of the bonds, so a formally empty shell has one too.", "Energies are from the Fermi level, and states are counted down to −12 eV, or −17 for Al 3p. A shell may have gaps between its marks, so its centre is a mean and needn't be a level. Weight in a distant band can pull a mark far out, and the centre too.", "Densities of states are of both spins, and are converged to about 5%, except beside narrow peaks and in dips. Those at the Fermi level are averaged over about 0.1 eV, so beside a steep edge they take in its tail.", "The rest of the states lies in shells that aren't named, such as most elements' outer s, or in no orbital, as between the atoms. Most metals' empty p shells aren't projected on, so their neighbours' counts and shares take in part of that weight.", "The empty d shell of Ca is projected on for the shares, and not for the counts.", "The d shell of Ca is wide enough to take in part of the neighbours' states, so its weight at the Fermi level can be too high."], "values": {"filled_shells": {"Ag 4d": {"electrons_per_atom": 9.7, "centre_eV": -6.06, "lower_mark_eV": -6.8, "upper_mark_eV": -4.9}, "Al 3p": {"electrons_per_atom": 2.4, "centre_eV": -3.34, "lower_mark_eV": -7.4, "upper_mark_eV": -0.6}}, "states_at_the_fermi_level_per_eV_per_atom": 0.37, "mean_states_per_eV_per_atom_in_ranges_from_the_fermi_level": {"−1.5 to 0 eV": 0.38, "−0.3 to 0 eV": 0.38, "0 to 0.3 eV": 0.33, "0 to 1.5 eV": 0.36}, "shares_at_the_fermi_level_percent": {"Al 3p": 61, "Ca 3d": 17, "Ag 4d": 3, "the rest": 19}, "states_at_the_fermi_level_per_eV_per_atom_of_its_element": {"Ca 3d": 0.37, "Ag 4d": 0.065, "Al 3p": 0.34}}, "structure": {"cell": {"a": 10.453, "b": 6.837, "c": 7.24, "beta": 111.46}, "sites": [["Ca", "4i", 0.1686, 0, 0.7911], ["Ag", "4i", 0.3957, 0, 0.2103], ["Al", "4g", 0, 0.2868, 0], ["Al", "4i", 0.1642, 0, 0.2516], ["Al", "8j", 0.113, 0.3038, 0.4423]], "relaxed_in": "r²SCAN", "starting_structure": "a calculated one from the Alexandria database"}, "ground_state": {"method": "r²SCAN", "program": "our DFT code", "energy_above_hull_meV_per_atom": 101, "magnetic_order": "none"}, "notes_on_the_results": {"notes": ["Within 1.5 eV of the Fermi level the density of states, per eV and atom and averaged over about 0.1 eV, is highest (0.50) at the upper end of that range. Within 1.5 eV of the Fermi level it is lowest (0.27) at +0.55 eV."]}, "run_times": {"this_property": ["Our DFT code, r²SCAN single point with density of states, 2 runs (12 atoms, 294 k-points, 1,440-point k-mesh for the density of states): 46 to 57 s each on 16 vCPUs (Intel Xeon).", "Of these, the runs added for the analysis of the shells (methods run: r²SCAN) used 12 vCPU-minutes.", "Of these, the runs added for the analysis of the Fermi level (methods run: r²SCAN) used 15 vCPU-minutes.", "A calculation may also rest on runs that weren't added for it."]}}